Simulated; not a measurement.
{"formula": "ZrRhPt6", "space_group": "P4/mmm", "property": "relaxed structure and formation energy", "method": {"name": "r²SCAN", "program": "our DFT code", "known_error": "On alloys and other crystals with few anions or none in our tests, it missed measured formation enthalpies by 0.05 eV per atom and volumes by 1.5% on average. Its competing phases and elements may have used any of our builds. Put on one zero, their energies agreed within 0.13 meV per atom in nine of ten, but about one magnetic run in fifty ended in another state."}, "notes": ["A learned potential took the relaxation's first steps, and DFT finished it. No distortion of lower symmetry was looked for, except any that an order of spins or orbitals brings, so the crystal may be unstable against one.", "The values with spin–orbit coupling rest on a further run, with no atom moved and the spins started along c. All the others leave it out. In our tests on six compounds, our DFT code and VASP differed by 0.01 eV per atom on average in the coupling's effect on the formation energy.", "The hull is built from a list of measured and predicted phases of these elements, in the same method. Most of those were relaxed by a learned potential and then loosely by DFT, which in a few left the potential's cell as it was.", "In our tests the cohesive energies of 22 transition metals missed by 0.4 eV per atom on average, and a compound carries its elements' errors in proportion.", "The states at the Fermi level are averaged over about 0.1 eV.", "A label such as Pt1 counts that element's sites, in the structure's order.", "The formation energy is relative to ω-Zr (lower in r²SCAN than its usual form), fcc Rh and fcc Pt.", "Our list of phases has no other structure of this formula, so none was compared.", "The magnetic orders were compared without spin–orbit coupling, which is strong on Rh, and can change which is lowest.", "r²SCAN can give a metal moments that are too large, or that the real one lacks, and can choose the wrong order."], "values": {"formation_energy_eV_per_atom": -0.533, "energy_above_hull_meV_per_atom": 58, "cohesive_energy_eV_per_atom": 6.19, "band_gap_eV": 0.0, "states_at_fermi_level_per_eV_per_atom": 0.88, "unenhanced_sommerfeld_coefficient_mJ_per_K2_per_mol_of_atoms": 2.09, "density_g_per_cm3": 18.07, "volume_Å3_per_atom": 15.67, "magnetic_order": "ferromagnetic", "kind_of_order_is_decided_in_this_method": true, "net_moment_μB_per_formula_unit": 1.94, "formation_energy_with_spin_orbit_eV_per_atom": -0.514, "band_gap_with_spin_orbit_eV": 0.0, "states_at_fermi_level_with_spin_orbit_per_eV_per_atom": 0.93, "dimensions_of_bonding": 3, "is_polar": false, "nearest_neighbours_Å": {"Pt–Pt": 2.77, "Rh–Pt": 2.8, "Zr–Pt": 2.8}, "neighbours": {"Zr": "12 Pt (4 at 2.80 and 8 at 2.83 Å) [cuboctahedron]", "Rh": "12 Pt at 2.80 Å [cuboctahedron]", "Pt1": "2 Zr at 2.80 Å, 2 Rh at 2.80 Å and 8 Pt at 2.81 Å [cuboctahedron]", "Pt2": "8 Pt (2 at 2.77, 4 at 2.81 and 2 at 2.83 Å), 2 Rh at 2.80 Å and 2 Zr at 2.83 Å [cuboctahedron]"}, "shortest_distances_of_other_pairs_Å": {"Zr–Rh": 3.96, "Zr–Zr": 3.99, "Rh–Rh": 3.99}, "lowest_mixture_of_other_formulas": [{"formula": "ZrPt8", "space_group": "I4/mmm", "share_of_atoms": 0.63, "formation_energy_eV_per_atom": -0.544, "structure_is_from": "the Materials Project"}, {"formula": "ZrPt3", "space_group": "P6_3/mmc", "share_of_atoms": 0.22, "formation_energy_eV_per_atom": -1.119, "structure_is_from": "the Materials Project"}, {"formula": "Rh5Pt", "space_group": "Cmmm", "share_of_atoms": 0.15, "formation_energy_eV_per_atom": -0.017, "structure_is_from": "Alexandria"}], "energy_above_that_mixture_meV_per_atom": 58}, "structure": {"cell": {"a": 5.604, "c": 3.993}, "sites": [["Zr", "1a", 0, 0, 0], ["Rh", "1c", 0.5, 0.5, 0], ["Pt", "2f", 0, 0.5, 0], ["Pt", "4k", 0.2527, 0.2527, 0.5]], "relaxed_in": "r²SCAN", "before_relaxation": {"source": "a calculated one from the Alexandria database", "space_group": "P4/mmm", "cell": {"a": 5.668, "c": 3.996}, "sites": [["Zr", "1a", 0, 0, 0], ["Rh", "1c", 0.5, 0.5, 0], ["Pt", "2f", 0, 0.5, 0], ["Pt", "4k", 0.2527, 0.2527, 0.5]]}}, "run_times": {"relaxation_and_ground_state": ["The learned potential PET-MAD, first guess at the structure, which DFT may not use (8 atoms): 14 s on 4 vCPUs (AMD EPYC).", "Our DFT code, r²SCAN single point, 12 runs: from 10 s (8 atoms, 250 k-points, light settings) to 52 s (8 atoms, 784 k-points, spin-polarised) on 4 vCPUs (Intel Xeon), summing to 5.1 min.", "Our DFT code, r²SCAN single point, 4 runs (spin-polarised): from 18 s (16 atoms, 192 k-points, light settings) to 35 s (16 atoms, 392 k-points) on 16 vCPUs (Intel Xeon), summing to 1.7 min.", "Our DFT code, r²SCAN relaxation (8 atoms, 300 k-points, spin-polarised, 5 steps): 6 s on 16 vCPUs (AMD EPYC).", "Our DFT code, r²SCAN single point with band energies (8 atoms, 784 k-points, bands at 183 k-points, spin-polarised): 10 s on 16 vCPUs (AMD EPYC).", "Our DFT code, r²SCAN single point with density of states (8 atoms, 200 k-points, 1,600-point k-mesh for the density of states, spin-polarised): 18 s on 16 vCPUs (Intel Xeon).", "Our DFT code, r²SCAN+SOC single point with density of states (8 atoms, 200 k-points, 1,600-point k-mesh for the density of states): 25 s on 16 vCPUs (AMD EPYC).", "Together these used 65 vCPU-minutes."]}}